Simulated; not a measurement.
{"material": "amorphous Nd₀.₆Al₀.₄O₁.₅ on InAlAs₂", "family": "amorphous insulators on silicon, germanium and other cubic channels", "design": {"channel": "InAlAs2", "host": "Nd", "guest": "Al", "share": 0.4, "nitrogen": 0}, "what": "one periodic stack of amorphous Nd₀.₆Al₀.₄O₁.₅ and InAlAs₂(001), with two interfaces", "formula": "Al47In24Nd35As40O99", "method": "A stack is periodic, with two abrupt interfaces on InAlAs₂(001), and has no native oxide, interlayer, hydrogen or fixed charge. Both of the channel's faces end in Al and In. The insulator has just enough extra anions to take the electrons of the faces' cut bonds. The channel is an unstrained, ordered cell of eight atoms, and not a random alloy. The insulator was melted and quenched between the faces by the learned potential PET-MAD, with every mass set to 25 u, under restraints that keep the channel whole, its back bonds free of anions, the anions apart and the film unpolarised. Then r²SCAN relaxed it for up to about eight steps at one k-point, with the channel's inner planes held, and lined up the two sides by the potentials at their atoms. The insulator's edges are medians over 6 cells of the glass alone, which PET-MAD quenched and r²SCAN relaxed. They are from PBE0 with 1/ε∞ of exact exchange, in one snapshot of PET-MAD's zero-point and 300 K vibrations. The channel's edges are HSE06's at r²SCAN's lattice, with the valence edge raised as spin–orbit coupling raises r²SCAN's. The code is our DFT code, but for the channel's lattice and spin–orbit shift and the glass's ε∞, which are VASP's.", "check_against_measurements": {"summary": "This method failed its check, against internal photoemission from one group on 12 channels and photoemission from seven groups on silicon. Between channels, a change in the insulator's conduction edge over the channel's valence edge was 0.68 eV off (root mean square), where 0.5 was allowed and predicting no change gives 0.70. A change of insulator was 0.69 eV off for electrons, against 0.64, and 0.87 for holes, against 0.92. Without silica, both were about twice as far off as predicting no change. Against internal photoemission, the conduction edges of insulators other than silica lay 0.5 eV too low on silicon, on average, and 0.5 eV too high on germanium. Barriers for holes were 0.7 eV too high on average, and Al₂O₃'s and HfO₂'s on silicon 0.9 to 2.3 eV too high. Nine of the alloy channels weren't compared, SiGe among them. The channel's gap, which the barrier for electrons subtracts, is unchecked, as are the density, the permittivity and the bonds.", "properties": {}}, "known_limit": "Where our DFT code holds a lanthanide's 4f shell in the core, it uses pslibrary's PAW files with an added f projector. That projector was set by agreement with VASP, so a repeat in VASP isn't wholly independent.", "caveats": ["The potential feels no long-range field, and it sets where the ions near the interface end up, and so the interface's dipole. Melting eight pairs again in r²SCAN moved their mean barriers by up to 0.7 eV, and the standard errors leave that out.", "A stack has a gap if r²SCAN gives it over 0.3 eV at its one k-point. The others are averaged in, and the mean is unsound if they are the majority.", "The learned potential treated Nd as La. DFT has Nd with its 4f shell in the core, so the edges leave out any 4f levels.", "By our own rule, a cell is partly crystallised if its cations' strongest Bragg peak is over half a perfect crystal's. Glassy ones have 0.15 to 0.4 of it, and some lie between.", "The hybrid's gaps of these glasses can miss those of real films by about 2 eV either way. Silica's is 9.9 eV against a measured 8.9 (Afanas'ev and Stesmans, 2000)."], "this_stack": {"electron_barrier_ev": 2.319, "hole_barrier_ev": 2.147, "r2scan_gap_at_one_k_point_ev": 2.021}, "mean_of_all_stacks": {"electron_barrier_ev": 1.884, "hole_barrier_ev": 2.581, "percent_with_a_gap": 100.0}, "partly_crystallised": false, "strongest_bragg_peak_of_the_cations": 0.124, "mean_atom_of_the_channel_faces": {"bonds_to_insulator_anions": 2.125, "bonds_to_insulator_cations": 0.125, "bonds_along_the_face": 0.0, "share_with_under_four_bonds": 0.0}, "largest_force_left_ev_angstrom": 0.121, "quench_ps": 13.8, "structure_from_learned_potential": {"lattice_angstrom": [[11.771, 0.0, 0.0], [0.0, 11.771, 0.0], [0.0, 0.0, 33.644]], "sites_fractional": [["Al", 0.9928, 0.9983, 0.4343], ["In", 0.2681, 0.2577, 0.4331], ["Al", 0.0378, 0.5389, 0.4435], ["In", 0.2402, 0.7552, 0.4328], ["Al", 0.5401, 0.0118, 0.4426], ["In", 0.7219, 0.2424, 0.4401], ["Al", 0.4669, 0.5001, 0.4348], ["In", 0.794, 0.7618, 0.4286], ["As", 0.1121, 0.3788, 0.399], ["As", 0.4069, 0.1222, 0.3954], ["As", 0.1132, 0.8839, 0.3903], ["As", 0.3782, 0.635, 0.3905], ["As", 0.6127, 0.3871, 0.3947], ["As", 0.8822, 0.1396, 0.3952], ["As", 0.62, 0.8666, 0.3954], ["As", 0.9129, 0.6212, 0.3905], ["Al", 0.0, 0.2543, 0.3509], ["In", 0.2597, 0.0076, 0.35], ["Al", 0.007, 0.7552, 0.3468], ["In", 0.2454, 0.4972, 0.3498], ["Al", 0.5061, 0.2548, 0.3498], ["In", 0.7528, 0.0044, 0.351], ["Al", 0.5034, 0.7528, 0.3489], ["In", 0.755, 0.502, 0.3504], ["As", 0.1142, 0.125, 0.3061], ["As", 0.3858, 0.375, 0.3061], ["As", 0.1142, 0.625, 0.3061], ["As", 0.3858, 0.875, 0.3061], ["As", 0.6142, 0.125, 0.3061], ["As", 0.8858, 0.375, 0.3061], ["As", 0.6142, 0.625, 0.3061], ["As", 0.8858, 0.875, 0.3061], ["Al", 0.0, 0.0, 0.2624], ["In", 0.25, 0.25, 0.2624], ["Al", 0.0, 0.5, 0.2624], ["In", 0.25, 0.75, 0.2624], ["Al", 0.5, 0.0, 0.2624], ["In", 0.75, 0.25, 0.2624], ["Al", 0.5, 0.5, 0.2624], ["In", 0.75, 0.75, 0.2624], ["As", 0.1142, 0.375, 0.2187], ["As", 0.3858, 0.125, 0.2187], ["As", 0.1142, 0.875, 0.2187], ["As", 0.3858, 0.625, 0.2187], ["As", 0.6142, 0.375, 0.2187], ["As", 0.8858, 0.125, 0.2187], ["As", 0.6142, 0.875, 0.2187], ["As", 0.8858, 0.625, 0.2187], ["Al", 0.0, 0.25, 0.1749], ["In", 0.25, 0.0, 0.1749], ["Al", 0.0, 0.75, 0.1749], ["In", 0.25, 0.5, 0.1749], ["Al", 0.5, 0.25, 0.1749], ["In", 0.75, 0.0, 0.1749], ["Al", 0.5, 0.75, 0.1749], ["In", 0.75, 0.5, 0.1749], ["As", 0.1142, 0.125, 0.1312], ["As", 0.3858, 0.375, 0.1312], ["As", 0.1142, 0.625, 0.1312], ["As", 0.3858, 0.875, 0.1312], ["As", 0.6142, 0.125, 0.1312], ["As", 0.8858, 0.375, 0.1312], ["As", 0.6142, 0.625, 0.1312], ["As", 0.8858, 0.875, 0.1312], ["Al", 0.9977, 0.9973, 0.0869], ["In", 0.2541, 0.2452, 0.0879], ["Al", 0.0012, 0.5023, 0.0869], ["In", 0.2488, 0.7494, 0.0864], ["Al", 0.4941, 0.0072, 0.0862], ["In", 0.7467, 0.2528, 0.0866], ["Al", 0.505, 0.494, 0.0899], ["In", 0.7487, 0.7541, 0.087], ["As", 0.1186, 0.3722, 0.0426], ["As", 0.3896, 0.1355, 0.0395], ["As", 0.1045, 0.8665, 0.0404], ["As", 0.3963, 0.6203, 0.0474], ["As", 0.6042, 0.3714, 0.0429], ["As", 0.8781, 0.1195, 0.0434], ["As", 0.6122, 0.8831, 0.0414], ["As", 0.8914, 0.6347, 0.0416], ["Al", 0.0067, 0.2321, 0.0022], ["In", 0.2287, 0.0148, 0.0059], ["Al", 0.9642, 0.7852, 0.9901], ["In", 0.2894, 0.4735, 0.0047], ["Al", 0.5176, 0.2701, 0.9797], ["In", 0.7557, 0.9903, 0.9942], ["Al", 0.5185, 0.7311, 0.0023], ["In", 0.7239, 0.5265, 0.0082], ["O", 0.2546, 0.4141, 0.5828], ["Al", 0.2562, 0.9821, 0.6196], ["O", 0.8965, 0.9415, 0.7873], ["O", 0.9803, 0.5149, 0.8882], ["Nd", 0.5192, 0.3366, 0.612], ["O", 0.6804, 0.5326, 0.8487], ["O", 0.1792, 0.6733, 0.8724], ["O", 0.4565, 0.5482, 0.5903], ["O", 0.3229, 0.337, 0.6524], ["Nd", 0.6508, 0.1371, 0.7777], ["O", 0.3173, 0.8984, 0.6573], ["O", 0.076, 0.8032, 0.8129], ["O", 0.4786, 0.0557, 0.8677], ["O", 0.1051, 0.1486, 0.9755], ["Al", 0.3184, 0.1866, 0.6575], ["O", 0.8719, 0.9062, 0.8809], ["O", 0.9275, 0.7134, 0.7455], ["Nd", 0.0014, 0.0299, 0.9201], ["O", 0.8763, 0.0855, 0.5051], ["O", 0.8139, 0.8111, 0.5891], ["O", 0.0952, 0.0774, 0.549], ["O", 0.7811, 0.4882, 0.9485], ["Nd", 0.8708, 0.6582, 0.5391], ["Al", 0.3965, 0.4153, 0.9125], ["O", 0.3833, 0.8295, 0.8795], ["O", 0.1567, 0.6638, 0.7264], ["O", 0.8786, 0.9116, 0.453], ["O", 0.7639, 0.049, 0.7255], ["O", 0.084, 0.5268, 0.7855], ["Nd", 0.272, 0.2003, 0.9346], ["Al", 0.9249, 0.3821, 0.5098], ["O", 0.6284, 0.661, 0.6333], ["Nd", 0.3047, 0.5908, 0.7656], ["O", 0.7268, 0.1881, 0.6451], ["O", 0.8949, 0.4537, 0.5553], ["O", 0.4954, 0.5072, 0.7544], ["Nd", 0.7892, 0.72, 0.6665], ["Nd", 0.7749, 0.3722, 0.7082], ["Nd", 0.3099, 0.9635, 0.7308], ["O", 0.2801, 0.0041, 0.9464], ["O", 0.527, 0.9855, 0.7465], ["O", 0.5207, 0.166, 0.5616], ["O", 0.3871, 0.3864, 0.453], ["O", 0.2133, 0.1243, 0.6272], ["O", 0.9011, 0.9089, 0.9724], ["Nd", 0.7388, 0.6234, 0.7805], ["O", 0.1613, 0.8736, 0.604], ["Al", 0.35, 0.4987, 0.556], ["O", 0.5773, 0.2692, 0.487], ["Nd", 0.1084, 0.2667, 0.5866], ["Al", 0.946, 0.7996, 0.7886], ["O", 0.0463, 0.7448, 0.5372], ["O", 0.7965, 0.3202, 0.4924], ["O", 0.6929, 0.356, 0.5752], ["Al", 0.0756, 0.178, 0.8354], ["Al", 0.7172, 0.9217, 0.5774], ["O", 0.9579, 0.0952, 0.849], ["Nd", 0.6257, 0.0486, 0.6806], ["O", 0.1204, 0.9296, 0.7139], ["O", 0.674, 0.2723, 0.8299], ["Nd", 0.4352, 0.3261, 0.7233], ["O", 0.1983, 0.5631, 0.963], ["O", 0.0331, 0.3197, 0.8283], ["Nd", 0.9821, 0.7219, 0.8783], ["Al", 0.4324, 0.2986, 0.4951], ["O", 0.6722, 0.6095, 0.5496], ["Al", 0.5542, 0.8377, 0.7383], ["Al", 0.8632, 0.9888, 0.8349], ["O", 0.3381, 0.4946, 0.824], ["Nd", 0.646, 0.4585, 0.5088], ["Nd", 0.9888, 0.9279, 0.5817], ["O", 0.9088, 0.2511, 0.5975], ["O", 0.4705, 0.1561, 0.9493], ["O", 0.4663, 0.2466, 0.7877], ["Nd", 0.524, 0.4232, 0.8214], ["Nd", 0.6243, 0.1898, 0.8916], ["O", 0.4321, 0.7877, 0.9662], ["O", 0.6533, 0.2856, 0.9584], ["O", 0.5519, 0.4187, 0.6707], ["O", 0.2503, 0.3859, 0.9058], ["O", 0.3199, 0.1995, 0.4915], ["Al", 0.8306, 0.3825, 0.5963], ["O", 0.6061, 0.7757, 0.7824], ["Nd", 0.6421, 0.6172, 0.9096], ["Nd", 0.3044, 0.6865, 0.9238], ["O", 0.7038, 0.9226, 0.5238], ["O", 0.5308, 0.58, 0.4719], ["Nd", 0.1559, 0.4778, 0.8519], ["Nd", 0.3424, 0.1556, 0.8264], ["O", 0.9492, 0.503, 0.4817], ["Al", 0.9853, 0.5096, 0.6585], ["Al", 0.4826, 0.0558, 0.5935], ["Al", 0.7843, 0.985, 0.4849], ["O", 0.0883, 0.0638, 0.4673], ["O", 0.9799, 0.6942, 0.9506], ["O", 0.5974, 0.9659, 0.6043], ["O", 0.4516, 0.1396, 0.6371], ["Al", 0.7894, 0.337, 0.9464], ["O", 0.3553, 0.9839, 0.5784], ["O", 0.9421, 0.2432, 0.7223], ["O", 0.0293, 0.2784, 0.5166], ["O", 0.7924, 0.4315, 0.774], ["O", 0.0952, 0.4242, 0.6387], ["O", 0.9824, 0.6592, 0.6495], ["O", 0.8061, 0.2808, 0.8992], ["Al", 0.241, 0.4578, 0.6347], ["O", 0.4426, 0.4026, 0.5322], ["O", 0.6326, 0.8145, 0.8907], ["O", 0.5043, 0.759, 0.5641], ["O", 0.6741, 0.066, 0.4599], ["O", 0.6429, 0.8278, 0.6963], ["O", 0.1594, 0.1598, 0.7922], ["O", 0.8061, 0.0439, 0.5825], ["O", 0.3404, 0.9664, 0.8033], ["O", 0.4061, 0.3703, 0.9654], ["Al", 0.8479, 0.1322, 0.6234], ["Al", 0.5754, 0.6415, 0.5865], ["O", 0.622, 0.2372, 0.7229], ["Al", 0.1695, 0.6971, 0.5128], ["O", 0.7163, 0.5869, 0.7091], ["O", 0.264, 0.4187, 0.7374], ["O", 0.2738, 0.6224, 0.5412], ["Nd", 0.9532, 0.0497, 0.7203], ["O", 0.7134, 0.0095, 0.8456], ["O", 0.2481, 0.8144, 0.4922], ["O", 0.9198, 0.3125, 0.9714], ["Nd", 0.0892, 0.3383, 0.7536], ["Nd", 0.0097, 0.5044, 0.9554], ["Nd", 0.7022, 0.1775, 0.5398], ["O", 0.6973, 0.0126, 0.9337], ["O", 0.8615, 0.7191, 0.8223], ["O", 0.6241, 0.6502, 0.9803], ["O", 0.3242, 0.1503, 0.7072], ["O", 0.1729, 0.1397, 0.8753], ["O", 0.1398, 0.6292, 0.4648], ["O", 0.4602, 0.9472, 0.4792], ["Nd", 0.4663, 0.9563, 0.9331], ["Nd", 0.3361, 0.7441, 0.5989], ["O", 0.8517, 0.4555, 0.6409], ["O", 0.0942, 0.8847, 0.9038], ["O", 0.7544, 0.7055, 0.4845], ["Al", 0.7281, 0.9259, 0.8922], ["Al", 0.0304, 0.6014, 0.7438], ["Nd", 0.5164, 0.8853, 0.8315], ["Nd", 0.284, 0.0084, 0.5093], ["Nd", 0.528, 0.6058, 0.6909], ["Al", 0.0183, 0.1311, 0.5076], ["O", 0.4619, 0.316, 0.8806], ["O", 0.2746, 0.6033, 0.6427], ["O", 0.4548, 0.5514, 0.9087], ["O", 0.9824, 0.4929, 0.7109], ["Nd", 0.2098, 0.8842, 0.8491], ["O", 0.945, 0.0359, 0.6447], ["Nd", 0.5658, 0.7666, 0.4998], ["Nd", 0.8402, 0.3874, 0.8424], ["Nd", 0.136, 0.7733, 0.6745], ["O", 0.4213, 0.7666, 0.7297]]}, "structure_after_r2scan": {"lattice_angstrom": [[11.771, 0.0, 0.0], [0.0, 11.771, 0.0], [0.0, 0.0, 33.644]], "sites_fractional": [["Al", 0.9913, 0.9998, 0.4368], ["In", 0.2703, 0.2559, 0.4353], ["Al", 0.0336, 0.5369, 0.4471], ["In", 0.2364, 0.7546, 0.4359], ["Al", 0.5374, 0.0037, 0.4449], ["In", 0.7167, 0.2416, 0.444], ["Al", 0.4717, 0.4965, 0.4388], ["In", 0.7932, 0.7612, 0.4319], ["As", 0.1126, 0.3768, 0.4011], ["As", 0.4067, 0.12, 0.3965], ["As", 0.1113, 0.8833, 0.392], ["As", 0.3797, 0.6343, 0.3943], ["As", 0.6109, 0.383, 0.3957], ["As", 0.8798, 0.1414, 0.3972], ["As", 0.6214, 0.8649, 0.3961], ["As", 0.9112, 0.6205, 0.3927], ["Al", 0.9992, 0.2537, 0.352], ["In", 0.2585, 0.0062, 0.351], ["Al", 0.0057, 0.7539, 0.348], ["In", 0.2464, 0.498, 0.3518], ["Al", 0.5049, 0.2531, 0.3504], ["In", 0.7532, 0.0045, 0.3523], ["Al", 0.502, 0.7512, 0.3502], ["In", 0.7536, 0.5008, 0.3517], ["As", 0.1142, 0.125, 0.3061], ["As", 0.3858, 0.375, 0.3061], ["As", 0.1142, 0.625, 0.3061], ["As", 0.3858, 0.875, 0.3061], ["As", 0.6142, 0.125, 0.3061], ["As", 0.8858, 0.375, 0.3061], ["As", 0.6142, 0.625, 0.3061], ["As", 0.8858, 0.875, 0.3061], ["Al", 0.0, 0.0, 0.2624], ["In", 0.25, 0.25, 0.2624], ["Al", 0.0, 0.5, 0.2624], ["In", 0.25, 0.75, 0.2624], ["Al", 0.5, 0.0, 0.2624], ["In", 0.75, 0.25, 0.2624], ["Al", 0.5, 0.5, 0.2624], ["In", 0.75, 0.75, 0.2624], ["As", 0.1142, 0.375, 0.2187], ["As", 0.3858, 0.125, 0.2187], ["As", 0.1142, 0.875, 0.2187], ["As", 0.3858, 0.625, 0.2187], ["As", 0.6142, 0.375, 0.2187], ["As", 0.8858, 0.125, 0.2187], ["As", 0.6142, 0.875, 0.2187], ["As", 0.8858, 0.625, 0.2187], ["Al", 0.0, 0.25, 0.1749], ["In", 0.25, 0.0, 0.1749], ["Al", 0.0, 0.75, 0.1749], ["In", 0.25, 0.5, 0.1749], ["Al", 0.5, 0.25, 0.1749], ["In", 0.75, 0.0, 0.1749], ["Al", 0.5, 0.75, 0.1749], ["In", 0.75, 0.5, 0.1749], ["As", 0.1142, 0.125, 0.1312], ["As", 0.3858, 0.375, 0.1312], ["As", 0.1142, 0.625, 0.1312], ["As", 0.3858, 0.875, 0.1312], ["As", 0.6142, 0.125, 0.1312], ["As", 0.8858, 0.375, 0.1312], ["As", 0.6142, 0.625, 0.1312], ["As", 0.8858, 0.875, 0.1312], ["Al", 0.9956, 0.9983, 0.0854], ["In", 0.2536, 0.246, 0.0869], ["Al", 0.9992, 0.5026, 0.0857], ["In", 0.2477, 0.7501, 0.0855], ["Al", 0.496, 0.0052, 0.0853], ["In", 0.7445, 0.2558, 0.0852], ["Al", 0.5021, 0.4969, 0.0887], ["In", 0.7467, 0.755, 0.0865], ["As", 0.1119, 0.3681, 0.0425], ["As", 0.3901, 0.1336, 0.0385], ["As", 0.1006, 0.8648, 0.0393], ["As", 0.3905, 0.6199, 0.0455], ["As", 0.5984, 0.3724, 0.0421], ["As", 0.8731, 0.1188, 0.0419], ["As", 0.6109, 0.8805, 0.0407], ["As", 0.8845, 0.6333, 0.0402], ["Al", 0.9977, 0.2332, 0.9994], ["In", 0.2294, 0.0107, 0.0042], ["Al", 0.9545, 0.7821, 0.9889], ["In", 0.2779, 0.4723, 0.0034], ["Al", 0.5025, 0.2574, 0.9783], ["In", 0.75, 0.9904, 0.991], ["Al", 0.5083, 0.7361, 0.9997], ["In", 0.711, 0.5316, 0.0053], ["O", 0.2582, 0.403, 0.5857], ["Al", 0.2479, 0.9676, 0.6196], ["O", 0.9013, 0.9278, 0.7896], ["O", 0.9678, 0.5076, 0.887], ["Nd", 0.4903, 0.3284, 0.6101], ["O", 0.6652, 0.5198, 0.8463], ["O", 0.1744, 0.652, 0.8716], ["O", 0.4491, 0.5477, 0.5923], ["O", 0.3057, 0.3201, 0.6549], ["Nd", 0.6385, 0.1261, 0.7817], ["O", 0.3143, 0.8799, 0.6554], ["O", 0.0592, 0.7646, 0.8128], ["O", 0.4731, 0.0487, 0.8617], ["O", 0.0952, 0.1517, 0.9714], ["Al", 0.3115, 0.1701, 0.6597], ["O", 0.8676, 0.8938, 0.8837], ["O", 0.9135, 0.6909, 0.7476], ["Nd", 0.0203, 0.0057, 0.9185], ["O", 0.8705, 0.0867, 0.5074], ["O", 0.8125, 0.8067, 0.5884], ["O", 0.0894, 0.0696, 0.5526], ["O", 0.7572, 0.4835, 0.9462], ["Nd", 0.8645, 0.6535, 0.5426], ["Al", 0.3885, 0.4191, 0.9147], ["O", 0.3772, 0.8164, 0.8774], ["O", 0.1512, 0.6499, 0.7281], ["O", 0.8764, 0.9129, 0.4548], ["O", 0.7682, 0.0589, 0.7343], ["O", 0.084, 0.5111, 0.7867], ["Nd", 0.2607, 0.1975, 0.9317], ["Al", 0.9195, 0.379, 0.5147], ["O", 0.6179, 0.659, 0.6373], ["Nd", 0.2906, 0.5512, 0.7643], ["O", 0.7483, 0.1809, 0.6555], ["O", 0.8727, 0.4507, 0.5587], ["O", 0.4789, 0.4839, 0.7536], ["Nd", 0.7793, 0.7068, 0.6711], ["Nd", 0.7828, 0.3347, 0.7098], ["Nd", 0.3172, 0.9332, 0.7255], ["O", 0.2601, 0.9965, 0.9439], ["O", 0.5297, 0.9707, 0.7524], ["O", 0.5118, 0.1577, 0.5617], ["O", 0.3879, 0.3836, 0.4564], ["O", 0.2062, 0.1092, 0.6292], ["O", 0.9025, 0.9123, 0.9722], ["Nd", 0.7311, 0.6026, 0.7819], ["O", 0.1558, 0.8566, 0.6049], ["Al", 0.343, 0.4972, 0.5581], ["O", 0.5771, 0.2681, 0.4904], ["Nd", 0.1054, 0.2558, 0.5909], ["Al", 0.9299, 0.7809, 0.7895], ["O", 0.0355, 0.745, 0.5394], ["O", 0.7908, 0.3181, 0.4967], ["O", 0.681, 0.3391, 0.5807], ["Al", 0.0682, 0.168, 0.8369], ["Al", 0.7158, 0.9204, 0.5799], ["O", 0.9594, 0.078, 0.8537], ["Nd", 0.6347, 0.0502, 0.686], ["O", 0.1218, 0.9106, 0.7137], ["O", 0.6653, 0.2605, 0.8311], ["Nd", 0.4304, 0.306, 0.7226], ["O", 0.181, 0.5581, 0.9622], ["O", 0.0203, 0.3084, 0.8313], ["Nd", 0.9742, 0.7082, 0.8762], ["Al", 0.4317, 0.2935, 0.4983], ["O", 0.6667, 0.6098, 0.5531], ["Al", 0.5666, 0.828, 0.7378], ["Al", 0.8623, 0.9754, 0.8368], ["O", 0.3281, 0.4767, 0.825], ["Nd", 0.6428, 0.4493, 0.5173], ["Nd", 0.9853, 0.9182, 0.5837], ["O", 0.909, 0.2453, 0.6006], ["O", 0.4538, 0.1487, 0.9451], ["O", 0.4542, 0.2314, 0.7888], ["Nd", 0.5125, 0.4017, 0.8207], ["Nd", 0.6129, 0.1845, 0.8923], ["O", 0.4153, 0.7983, 0.967], ["O", 0.6436, 0.2663, 0.9612], ["O", 0.5273, 0.4011, 0.6692], ["O", 0.2477, 0.3767, 0.9046], ["O", 0.321, 0.1927, 0.4931], ["Al", 0.8206, 0.3708, 0.6007], ["O", 0.6023, 0.757, 0.7822], ["Nd", 0.6175, 0.6091, 0.9065], ["Nd", 0.2813, 0.6945, 0.9261], ["O", 0.6971, 0.9262, 0.5263], ["O", 0.5386, 0.5725, 0.4763], ["Nd", 0.1485, 0.4653, 0.8527], ["Nd", 0.325, 0.1215, 0.8179], ["O", 0.9497, 0.4994, 0.4866], ["Al", 0.976, 0.4965, 0.6614], ["Al", 0.479, 0.0492, 0.5955], ["Al", 0.781, 0.9841, 0.4872], ["O", 0.0846, 0.0643, 0.4706], ["O", 0.9634, 0.6927, 0.9488], ["O", 0.5978, 0.9666, 0.6074], ["O", 0.4468, 0.137, 0.6376], ["Al", 0.7729, 0.3319, 0.9471], ["O", 0.35, 0.9777, 0.5794], ["O", 0.9489, 0.2268, 0.72], ["O", 0.025, 0.2757, 0.5227], ["O", 0.7975, 0.4104, 0.7756], ["O", 0.085, 0.4176, 0.6375], ["O", 0.971, 0.6472, 0.654], ["O", 0.7914, 0.2725, 0.9007], ["Al", 0.2322, 0.4472, 0.6372], ["O", 0.4402, 0.3989, 0.5357], ["O", 0.6212, 0.8037, 0.8885], ["O", 0.4989, 0.7576, 0.5672], ["O", 0.6693, 0.0638, 0.4622], ["O", 0.6679, 0.8456, 0.6993], ["O", 0.1391, 0.1482, 0.7913], ["O", 0.8046, 0.0425, 0.5853], ["O", 0.3295, 0.9353, 0.7984], ["O", 0.392, 0.362, 0.9668], ["Al", 0.8546, 0.1229, 0.6269], ["Al", 0.5694, 0.6409, 0.59], ["O", 0.6139, 0.2252, 0.7247], ["Al", 0.1603, 0.6983, 0.5159], ["O", 0.7015, 0.5813, 0.7129], ["O", 0.2507, 0.384, 0.7388], ["O", 0.2626, 0.6196, 0.5445], ["Nd", 0.9556, 0.0361, 0.7222], ["O", 0.7109, 0.9961, 0.8451], ["O", 0.2379, 0.8161, 0.4952], ["O", 0.9059, 0.3218, 0.973], ["Nd", 0.0742, 0.325, 0.758], ["Nd", 0.9925, 0.5036, 0.9527], ["Nd", 0.6957, 0.1705, 0.5423], ["O", 0.6752, 0.9998, 0.9324], ["O", 0.8426, 0.7086, 0.8243], ["O", 0.6144, 0.6567, 0.9772], ["O", 0.3306, 0.1241, 0.7081], ["O", 0.1774, 0.1349, 0.8728], ["O", 0.135, 0.6299, 0.4674], ["O", 0.458, 0.9356, 0.481], ["Nd", 0.4487, 0.951, 0.9258], ["Nd", 0.3323, 0.7342, 0.6026], ["O", 0.8417, 0.4395, 0.6462], ["O", 0.1064, 0.8567, 0.899], ["O", 0.7574, 0.7117, 0.4889], ["Al", 0.7201, 0.9139, 0.8917], ["Al", 0.0252, 0.5869, 0.7457], ["Nd", 0.5136, 0.8725, 0.8287], ["Nd", 0.286, 0.0031, 0.5126], ["Nd", 0.5211, 0.5827, 0.6925], ["Al", 0.0142, 0.1282, 0.5117], ["O", 0.4837, 0.3382, 0.8869], ["O", 0.2661, 0.5928, 0.6457], ["O", 0.4289, 0.5622, 0.9158], ["O", 0.9809, 0.4752, 0.7134], ["Nd", 0.2072, 0.8394, 0.8418], ["O", 0.9452, 0.0189, 0.6475], ["Nd", 0.5697, 0.7604, 0.5049], ["Nd", 0.8274, 0.3769, 0.8437], ["Nd", 0.1288, 0.7537, 0.6748], ["O", 0.4373, 0.76, 0.7222]]}, "definitions": "The barrier for holes is the channel's valence edge less the insulator's, and that for electrons is the insulator's conduction edge less the channel's. By our own rule, the glass's valence edge passes over one filled level for every 20 anions, which in oxides usually puts it 0.2 to 0.7 eV under the highest, and with nitrogen can put it further. Its conduction edge passes over up to as many empty levels that are spread over fewer than ten atoms.", "run_times": ["r²SCAN and HSE06 on the channel's crystal in our DFT code (8 atoms): 322 s on 16 vCPUs (Intel Xeon).", "melt, quench and vibrations of the glass with PET-MAD, 6 runs (100 atoms): 2,372 to 2,527 s each on 4 vCPUs (AMD EPYC).", "r²SCAN relaxation of the glass in our DFT code, 6 runs (100 atoms): 138 to 593 s each on 16 vCPUs (AMD EPYC, Intel Xeon).", "levels of the glass in our DFT code, once with HSE06 and twice with dielectric-dependent PBE0, 6 runs (100 atoms): 225 to 535 s each on 16 vCPUs (AMD EPYC, Intel Xeon).", "melt and quench of the insulator on the channel with PET-MAD, 10 runs (245 atoms): 503 to 3,992 s each on 16 vCPUs (AMD EPYC, Intel Xeon).", "r²SCAN relaxation of the stack in our DFT code, 10 runs (245 atoms): 330 to 932 s each on 16 vCPUs (Intel Xeon)."]}